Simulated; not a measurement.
{"formula": "Zr5Ga2Al", "space_group": "I4/mcm", "property": "magnetic ground state among collinear orders", "method": {"name": "r²SCAN", "program": "dft", "known_error": "On metals with no moment on V to Ni or in an f shell in our tests, it told rightly whether a magnet has a net moment or is an antiferromagnet in 4 of 7, gave moments to 7 of 18 that have no magnetic order, and made weak magnets' moments several times too large. Its competing phases and elements may have used any of our builds. Put on one zero, their energies agreed within 0.13 meV per atom in nine of ten, but about one magnetic run in fifty ended in another state."}, "notes": ["The moments are spins alone, and a site's is that within a sphere whose radius is about 0.4 of its atom's shortest bond.", "A label such as Zr1 counts that element's sites, in the structure's order.", "r²SCAN can give a metal moments that are too large, or that the real one lacks, and can choose the wrong order."], "caution": "Some of these results are doubtful; see the notes after them.", "structure": {"cell": {"a": 7.235, "c": 12.665}, "sites": [["Zr", "4c", 0, 0, 0], ["Zr", "16l", 0.168, 0.668, 0.1499], ["Ga", "8h", 0.3718, 0.8718, 0], ["Al", "4a", 0, 0, 0.25]], "relaxed_in": "r²SCAN", "starting_structure": "a calculated one from the Alexandria database"}, "values": {"magnetic_order": "ferromagnetic", "kind_of_order_is_decided_in_this_method": true, "net_moment_μB_per_formula_unit": 3.83, "magnetisation_T": 0.27, "site_moments_μB": {"Zr1": 0.61, "Zr2": 0.38, "Ga": -0.04, "Al": -0.05}, "spin_polarisation_at_fermi_level_percent": -19, "list_of_orders": [{"order": "parallel spins", "energy_meV_per_magnetic_atom": 0}, {"order": "spins opposed in none of the Zr2–Zr2 pairs at 3.04 Å, none at 3.44 Å and all at 3.51 Å (0.4 μB on only 4/5 of the Zr)", "energy_meV_per_magnetic_atom": 13.5}, {"order": "spins opposed in none of the Zr2–Zr2 pairs at 3.04 Å, 1/4 of the Zr1–Zr2 pairs at 3.29 Å, half of the Zr2–Zr2 pairs at 3.44 Å and 1/4 at 3.51 Å", "energy_meV_per_magnetic_atom": 14.7}, {"order": "spins opposed in all of the Zr2–Zr2 pairs at 3.04 Å, none of the Zr1–Zr2 pairs at 3.29 Å, none of the Zr2–Zr2 pairs at 3.44 Å and all at 3.51 Å (0.2 to 0.6 μB on Zr)", "energy_meV_per_magnetic_atom": 34}]}, "ground_state": {"method": "r²SCAN", "program": "dft", "energy_above_hull_meV_per_atom": 53}, "notes_on_the_results": {"notes": ["By their coarse meshes of k-points, the list's energies can be several meV off.", "The polarisation is averaged over about 0.1 eV, and is negative since it favours the minority spin.", "This is the lowest state found from 16 collinear starts. The list's distances and energies, per Zr, are from rougher runs with fewer k-points, on the structure relaxed from parallel spins. With the two compared states relaxed and with the full k-points, the best other state lies 10.6 meV per Zr higher. The list leaves out further states, from +25 up."]}}